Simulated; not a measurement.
{"subject": "A step of wet etching: the Si–H bond of SiH–H on an edge of a ten-atom cage cut from silicon and capped with H, as on a (100) face, attacked in water by H₂SO₅, as an oxidant, with 3 further water molecules", "context": "The cluster is a free molecule that stands for one site of silicon, with no lattice to hold it. The etchant is met in sulfuric acid with H₂O₂. Clusters and etchants are crossed systematically, so this needn't be a workable etch, and one step's rate isn't a film's etch rate.", "cluster_smiles": "[SiH2]1[SiH]2[SiH2][SiH]3[SiH2][SiH]1[SiH2][SiH]([SiH2]2)[SiH:1]3[H:2]", "etchant_smiles": "[OH:3][O:4]S(O)(=O)=O", "numbered_atoms": "1 is the centre, 2 leaves it, and 3 or an atom like it attacks, and parts from 4. Protons on N, O, S and halogens are free to move, so the names are of the starting forms.", "total_charge": 0, "method": {"search": "A learned potential (OrbMol-v2), with a correction for the solvent that we fitted to DFT, searched at random for the complexes, intermediates and saddles, with protons passing directly or by way of the other molecules. It kept only paths on which the named etchant breaks the named bond, though a water may bind the centre too, and which leave the cluster's other bonds whole. So an attack by another of the molecules, on another bond or on a capping group may be faster. Most of that search ran on a quicker network that we taught to copy the potential, which then refined the lowest. A further search sought only a 1,2-shift, in which the oxidant's O binds one end of the bond, and the other end moves on to it as the oxidant splits. All structures are closed shells, so no path by way of radicals, or of the solid's own electrons and holes, was searched.", "structures_and_vibrations": "B3LYP-D4 in PySCF, in a C-PCM continuum of water with SMD's radii (but at least 2 Å for metals), then converged the lowest candidates, followed each saddle downhill to both its ends by relaxations in short steps, and gave the vibrations, by differences of its forces. Its basis is def2-SVP on H to F, and def2-TZVP on heavier atoms without the main groups' f functions, with diffuse functions on N, chalcogens and halogens. Every structure, vibration and energy here is from DFT or beyond. ", "energies": "Final energies are single points by PySCF, in the def2-TZVPD basis with density fitting, in SMD's continuum of water at 25 °C, with SMD18's radii for Br and I and at least 2 Å for each metal. Elements past Kr have def2's scalar-relativistic core potentials, and there is no other relativity, no spin–orbit coupling and no counterpoise correction. The second continuum is C-PCM, with 1.2 times the van der Waals radii (1.32 Å for H, and at least 2.4 Å for metals) and no surface tensions. The values in a vacuum are on the same structures. There most ions with two or more negative charges don't bind their last electrons, which only the basis holds in. CCSD(T) is a composite estimate of its basis limit in a vacuum, with ωB97M-V's solvation energy added: Hartree–Fock in quadruple zeta, MP2's correlation extrapolated from triple and quadruple zeta (both by PySCF), and Psi4's DLPNO-CCSD(T) less its local MP2 in triple zeta, with its normal cut-offs, but for a tight one on pairs and looser ones on triples. The bases are jun-cc-pV(n+d)Z for H, B to F and Al to Cl, cc-pwCVnZ for the d block, and aug-cc-pwCVnZ less its highest diffuse shell for the heavier p block, with core potentials from Cu on. The d block's outer cores and the heavier p block's d shells are correlated, and other cores are frozen. On 14 small reactions of ours, the local approximation was 0.014 eV (0.6% of their mean size) from canonical CCSD(T) on average, and at most 0.04 eV (3%), and bound every complex a little too weakly.", "charges_and_bond_orders": "Charges, Wiberg's bond orders (both in intrinsic atomic orbitals) and frontier levels are ωB97M-V's in SMD. Atoms are numbered by their lines in that point's own structure, and angles are in degrees.", "free_energies": "A free energy adds to each method's energy the zero-point and thermal terms of a rigid rotor and harmonic oscillator, with Grimme's free-rotor entropy for soft modes, at 1 mol/L. Each state is the lowest arrangement that was found for it, with no symmetry number or entropy of conformers, so values are for one bond. Changes of conformer and of hydrogen bonds, the moves of protons away from an intermediate's centre or within the reactants' and products' complexes, and a metal's uptake of water are all taken to be fast.", "barriers_and_rates": "The barrier is the largest rise in free energy along the path, from the separate reactants, their complex, or any intermediate that is reached before that rise's top. B3LYP-D4, with estimated thermal terms, judges which minima off the path are so reached. But where such a minimum seemed deep enough to raise the barrier, and its way in lay within about 30 kJ/mol of that top, ωB97M-V at 25 °C settles it for all methods. Every method's barrier is along the path that is lowest by ωB97M-V, which needn't be its own lowest. Rates are Eyring's, with no tunnelling or recrossing. The continuum is that of pure water at 25 °C at every temperature, which is a rough stand-in for a hot or concentrated bath, and its own entropy is counted in the energy. Bringing molecules together costs a gas's entropy here, so a barrier from the separate reactants probably grows too fast with temperature, by roughly 15 kJ/mol in 100 K, and these rates give no reliable activation energy."}, "known_errors": "These calculations missed their check against measurements, in every method. On 31 measured rates of molecules in water, ωB97M-V's barriers are 13 kJ/mol (17%) off on average, which is over a hundredfold in rate. It orders 49 of 53 clearly different pairs of molecules' rates rightly, but its differences are about as far off as the measured ones are large. Against 19 etch rates of Si, Ge and their compounds, each taken as one site's barrier, it's 27 kJ/mol (30%) off, and orders only 16 of 21 clear pairs rightly, so it doesn't predict selectivities. Its 22 activation energies are 30 kJ/mol (51%) too low on average. No molecule tested an oxidation, fluoride's attack on Si, or any bond of Si or Ge but Si–O, and nothing tested HfO₂, ZrO₂, a low-k film or any III–V compound but AlN. For Si–Si and Si–H bonds, ωB97M-V's barriers are 4 kJ/mol (5%) off on average against five etch rates of silicon, in baths with no oxidant. In our oxidations by peroxides, ωB97M-V is on average 14 kJ/mol (about 12% of the barrier) above CCSD(T) at 100 highest saddles whose O–O is over 1.7 Å, by up to 49, but on average level with it at 292 shorter ones. So a barrier with a long O–O is probably too high, and its choice between two mechanisms with unlike O–O lengths is unreliable. The products' complex is the lowest oxidised form that was found, which may lie further steps beyond the last saddle. In our own tests, three new searches in place of the one, with an earlier and less thorough way of following them up, moved 102 barriers by 4 kJ/mol (6%) on average, 13 of them by over 10, and by at most 26. Converging and vibrating the structures again in a triple-zeta basis on every atom moved 21 smaller cases' barriers by 1.2 kJ/mol (1.4%) on average, and by at most 4. The forces leave out the grid's response. Adding it, on a finer grid, moved 34 structures' free energies by 0.3 kJ/mol on average (0.4% of a typical barrier), and by at most 3.", "separate_reactants": {"about": "The zero of every level is the cluster alone at 1 mol/L, and the etchant together with its waters at 1 mol/L, each in the continuum. That leaves out the coming together of HSO₅⁻ and H₃O⁺ from a dilute bath, whose free energy is +20 kJ/mol by ωB97M-V at 1 mol/L, from three waters round each.", "cluster": {"centre": "Si10", "centre's_charge": 0.24, "centre's_neighbours": [{"atoms": "Si10–H25", "group": "H, which leaves", "length_ang": 1.49, "bond_order": 0.96, "charge": -0.1}, {"atoms": "Si10–Si4", "group": "SiH(Si)(Si)", "length_ang": 2.348, "bond_order": 0.99, "charge": 0.03, "angle_from_the_leaving_atom": 110}, {"atoms": "Si10–Si8", "group": "SiH(Si)(Si)", "length_ang": 2.347, "bond_order": 0.99, "charge": 0.03, "angle_from_the_leaving_atom": 110}, {"atoms": "Si10–H26", "group": "H", "length_ang": 1.49, "bond_order": 0.96, "charge": -0.1, "angle_from_the_leaving_atom": 108}], "highest_filled_eV": -9.508, "lowest_empty_eV": 0.382}, "etchant_with_its_waters": {"molecules": "HSO₅⁻ + H₃O⁺ + 2 H₂O", "highest_filled_eV": -10.793}}, "mechanism": "oxidation in one step", "lowest_path_found": [{"point": "the reactants' complex", "molecules": "Si₁₀H₁₆ + HSO₅⁻ + H₃O⁺ + 2 H₂O", "free_energy_at_25_C_kJ_per_mol": {"ωB97M-V": 29.7, "PBE0-D3(BJ)": 29.3, "r²SCAN-D4": 32.5, "LC-ωPBE-D3(BJ)": 28.2, "ωB97M-V in C-PCM": 36.4}, "energy_without_thermal_terms_by_ωB97M-V_kJ_per_mol": -24.4, "centre": "Si10", "centre's_charge": 0.24, "centre's_neighbours": [{"atoms": "Si10–H11", "group": "H, which leaves", "length_ang": 1.49, "bond_order": 0.96, "charge": -0.1}, {"atoms": "Si10–Si4", "group": "SiH(Si)(Si)", "length_ang": 2.35, "bond_order": 0.99, "charge": 0.03, "angle_from_the_leaving_atom": 109}, {"atoms": "Si10–Si8", "group": "SiH(Si)(Si)", "length_ang": 2.352, "bond_order": 0.99, "charge": 0.03, "angle_from_the_leaving_atom": 110}, {"atoms": "Si10–H35", "group": "H", "length_ang": 1.49, "bond_order": 0.96, "charge": -0.1, "angle_from_the_leaving_atom": 108}]}, {"point": "saddle 1", "what": "Between the two ends of its descents, Si10–O12 forms, H11–O12 forms, Si10–H11 breaks, O12–O13 breaks and H42 moves from O20 to O16.", "unstable_mode_per_cm": "789i", "that_mode_mostly_changes": ["H11–O12", "Si10–H11"], "free_energy_at_25_C_kJ_per_mol": {"ωB97M-V": 139.8, "PBE0-D3(BJ)": 105.9, "r²SCAN-D4": 76.2, "LC-ωPBE-D3(BJ)": 153.8, "ωB97M-V in C-PCM": 152.1}, "energy_without_thermal_terms_by_ωB97M-V_kJ_per_mol": 96.4, "centre": "Si10", "centre's_charge": 0.27, "centre's_neighbours": [{"atoms": "Si10–H11", "group": "H, which leaves", "length_ang": 1.582, "bond_order": 0.65, "charge": -0.01}, {"atoms": "Si10–Si4", "group": "SiH(Si)(Si)", "length_ang": 2.339, "bond_order": 0.99, "charge": 0.05, "angle_from_the_leaving_atom": 103}, {"atoms": "Si10–Si8", "group": "SiH(Si)(Si)", "length_ang": 2.341, "bond_order": 0.98, "charge": 0.04, "angle_from_the_leaving_atom": 104}, {"atoms": "Si10–O12", "group": "OH(O)", "length_ang": 2.906, "bond_order": 0.11, "charge": -0.42, "hydrogen_bonds_accepted": 0, "angle_from_the_leaving_atom": 12}, {"atoms": "Si10–H35", "group": "H", "length_ang": 1.487, "bond_order": 0.96, "charge": -0.08, "angle_from_the_leaving_atom": 107}], "other_changing_bonds": [{"atoms": "H11–O12", "length_ang": 1.394, "bond_order": 0.27}, {"atoms": "O12–O13", "length_ang": 1.756, "bond_order": 0.62}, {"atoms": "O16–H42", "length_ang": 1.483, "bond_order": 0.21}, {"atoms": "O20–H42", "length_ang": 1.039, "bond_order": 0.62}]}, {"point": "the products' complex", "molecules": "Si₁₀H₁₅SO₄⁻ + H₃O⁺ + 3 H₂O", "free_energy_at_25_C_kJ_per_mol": {"ωB97M-V": -401.5, "PBE0-D3(BJ)": -400.7, "r²SCAN-D4": -391.3, "LC-ωPBE-D3(BJ)": -410.6, "ωB97M-V in C-PCM": -397.8}, "energy_without_thermal_terms_by_ωB97M-V_kJ_per_mol": -466.9, "centre": "Si10", "centre's_charge": 0.66, "centre's_neighbours": [{"atoms": "Si10–H11", "group": "H(O), which leaves", "length_ang": 3.11, "bond_order": 0, "charge": 0.39}, {"atoms": "Si10–Si4", "group": "SiH(Si)(Si)", "length_ang": 2.342, "bond_order": 0.97, "charge": 0.01}, {"atoms": "Si10–Si8", "group": "SiH(Si)(Si)", "length_ang": 2.347, "bond_order": 0.97, "charge": 0.0}, {"atoms": "Si10–O15", "group": "O(S)", "length_ang": 1.718, "bond_order": 0.66, "charge": -0.92, "hydrogen_bonds_accepted": 0}, {"atoms": "Si10–H35", "group": "H", "length_ang": 1.485, "bond_order": 0.92, "charge": -0.12}]}], "barrier": {"at_25_C_kJ_per_mol": {"ωB97M-V": 139.8, "PBE0-D3(BJ)": 105.9, "r²SCAN-D4": 76.2, "LC-ωPBE-D3(BJ)": 153.8, "ωB97M-V in C-PCM": 152.1}, "range_over_the_methods_kJ_per_mol": 77.6, "that_range_as_percent_of_ωB97M-V's_barrier": 55, "by_ωB97M-V_it_runs": "from the separate reactants to saddle 1", "its_parts_by_ωB97M-V_kJ_per_mol": {"energy_in_a_vacuum": 133.1, "the_continuum": -36.7, "zero_point_energy": -8.9, "thermal_enthalpy": 3.8, "minus_T_times_entropy": 48.6}, "the_same_rise_by_the_structures'_B3LYP-D4_kJ_per_mol": 102.6}, "rates": [{"celsius": 25, "barrier_by_ωB97M-V_kJ_per_mol": 139.8, "log10_of_the_rate_per_second_with_1_mol_per_L_of_etchant_with_its_parts_together": {"ωB97M-V": -11.7, "PBE0-D3(BJ)": -5.8, "r²SCAN-D4": -0.6, "LC-ωPBE-D3(BJ)": -14.2, "ωB97M-V in C-PCM": -13.9}}, {"celsius": 80, "barrier_by_ωB97M-V_kJ_per_mol": 149.8, "log10_of_the_rate_per_second_with_1_mol_per_L_of_etchant_with_its_parts_together": {"ωB97M-V": -9.3, "PBE0-D3(BJ)": -4.3, "r²SCAN-D4": 0.1, "LC-ωPBE-D3(BJ)": -11.3, "ωB97M-V in C-PCM": -11.1}}, {"celsius": 130, "barrier_by_ωB97M-V_kJ_per_mol": 158.8, "log10_of_the_rate_per_second_with_1_mol_per_L_of_etchant_with_its_parts_together": {"ωB97M-V": -7.6, "PBE0-D3(BJ)": -3.2, "r²SCAN-D4": 0.6, "LC-ωPBE-D3(BJ)": -9.5, "ωB97M-V in C-PCM": -9.2}}], "net_reaction": {"about": "That bond's reaction with the neutral reagent, between separate molecules in the continuum with no explicit water, each at 1 mol/L but for water, which is pure. The path's own products may differ from these, as by taking up water. Against eight measured equilibria, ωB97M-V's net reactions are 28 kJ/mol (109%) too favourable for the four in which HF replaces a borate's OH, and 6 (47%) off on average for the rest.", "smiles": "O=S(=O)(O)OO + [SiH2]1[SiH]2[SiH2][SiH]3[SiH2][SiH]1[SiH2][SiH]([SiH2]2)[SiH2]3 >> O=S(=O)(O)O + O[SiH]1[SiH]2[SiH2][SiH]3[SiH2][SiH]([SiH2]2)[SiH2][SiH]1[SiH2]3", "free_energy_at_25_C_kJ_per_mol": {"ωB97M-V": -423.8, "PBE0-D3(BJ)": -417.0, "r²SCAN-D4": -412.0, "LC-ωPBE-D3(BJ)": -427.7, "CCSD(T)": -431.3, "ωB97M-V in C-PCM": -420.4}, "energy_without_thermal_terms_by_ωB97M-V_kJ_per_mol": -431.1}, "other_saddles_or_held_points": {"about": "These are the structures' own B3LYP-D4 energies, with no thermal terms, above the reactants' complex. None is on the paths above.", "list": [{"between": ["the reactants' complex", "the products' complex"], "is_a_saddle": true, "energy_kJ_per_mol": 109.2, "changing_bonds_ang": ["Si–H 1.55", "Si–O 1.87", "H–O 1.81", "O–O 1.66", "O–H 1.50", "O–H 1.48", "O–H 1.04", "O–H 1.04"]}]}, "starts_in_the_search": 12043, "doubts": ["Some of these results are doubtful; see the notes after them."], "series": ["Si–H on cages cut from silicon, in which what changes is the site", "SiH–H on an edge of a ten-atom cage cut from silicon and capped with H, as on a (100) face with each etchant"], "structures_ang": {"the separate cluster": ["Si 2.608 -0.470 -0.555", "Si 1.339 -1.629 1.045", "Si -0.480 -2.666 -0.016", "Si -1.821 -1.046 -1.058", "Si -0.543 0.114 -2.649", "Si 1.279 1.159 -1.601", "Si 0.479 2.664 0.014", "Si -0.793 1.516 1.619", "Si 0.545 -0.113 2.651", "Si -2.605 0.468 0.556", "H 3.126 -1.426 -1.574", "H 3.776 0.179 0.103", "H 2.189 -2.660 1.708", "H -1.287 -3.418 0.986", "H 0.016 -3.638 -1.030", "H -2.979 -1.706 -1.727", "H -0.052 -0.833 -3.688", "H -1.392 1.138 -3.322", "H 2.089 1.896 -2.615", "H -0.364 3.701 -0.643", "H 1.624 3.352 0.674", "H -1.299 2.478 2.642", "H -0.253 -0.840 3.678", "H 1.694 0.539 3.339", "H -3.433 -0.253 1.562", "H -3.466 1.494 -0.097"], "the reactants' complex": ["Si 1.113 -2.011 -1.714", "Si -0.591 -0.574 -2.448", "Si 0.182 0.731 -4.240", "Si 2.016 2.018 -3.537", "Si 3.724 0.541 -2.894", "Si 2.998 -0.765 -1.083", "Si 2.476 0.700 0.675", "Si 0.651 2.048 0.071", "Si -1.223 0.869 -0.708", "Si 1.386 3.376 -1.725", "H 0.301 4.300 -2.159", "O -1.034 0.872 3.669", "O -0.511 -0.124 2.774", "S -0.042 -1.483 3.599", "O -1.224 -1.910 4.354", "O 0.272 -2.324 2.457", "O 1.070 -1.115 4.442", "O -3.610 0.593 2.751", "O -2.118 -2.977 0.939", "O -3.412 -1.994 2.899", "H 0.629 -2.826 -0.567", "H 1.483 -2.948 -2.813", "H -1.772 -1.377 -2.883", "H -0.915 1.617 -4.719", "H 0.590 -0.144 -5.374", "H 2.489 2.873 -4.664", "H 4.940 1.305 -2.498", "H 4.088 -0.328 -4.048", "H 4.092 -1.687 -0.660", "H 3.645 1.599 0.898", "H 2.239 -0.049 1.932", "H 0.264 2.930 1.210", "H -1.903 0.106 0.369", "H -2.199 1.863 -1.239", "H 2.548 4.208 -1.304", "H -1.997 0.846 3.427", "H -2.189 -2.489 0.103", "H -3.665 0.958 1.852", "H -4.351 0.988 3.241", "H -1.206 -2.809 1.259", "H -2.997 -2.372 2.027", "H -3.586 -1.002 2.768", "H -2.652 -2.029 3.561"], "saddle 1": ["Si -1.019 4.112 2.137", "Si -0.711 4.457 -0.165", "Si 1.516 3.982 -0.737", "Si 2.016 1.758 -0.170", "Si 1.688 1.404 2.129", "Si -0.542 1.880 2.690", "Si -2.011 0.489 1.499", "Si -1.718 0.806 -0.809", "Si -2.139 3.046 -1.383", "Si 0.527 0.324 -1.265", "H 0.775 -1.061 -0.541", "O 1.544 -2.139 -0.104", "O 2.402 -3.522 0.555", "S 1.405 -4.283 1.508", "O 2.234 -5.360 2.034", "O 0.308 -4.807 0.656", "O 0.905 -3.349 2.505", "O -1.324 -2.991 -2.458", "O 1.406 -3.182 -2.582", "O -1.709 -3.470 -0.045", "H -2.425 4.433 2.509", "H -0.120 5.022 2.900", "H -1.017 5.876 -0.507", "H 1.724 4.184 -2.197", "H 2.438 4.893 -0.004", "H 3.410 1.407 -0.565", "H 2.594 2.293 2.907", "H 2.015 -0.008 2.466", "H -0.744 1.670 4.153", "H -1.749 -0.943 1.820", "H -3.418 0.796 1.876", "H -2.585 -0.123 -1.588", "H -1.924 3.236 -2.844", "H -3.561 3.364 -1.075", "H 0.826 0.110 -2.705", "H 1.558 -2.539 -1.023", "H -1.628 -2.114 -2.744", "H -1.771 -2.649 0.477", "H -0.345 -3.006 -2.600", "H 1.704 -4.103 -2.662", "H 1.894 -2.692 -3.263", "H -0.869 -3.987 0.281", "H -1.561 -3.212 -1.066"], "the products' complex": ["Si -2.983 1.040 3.369", "Si -0.984 2.144 3.912", "Si -0.406 3.569 2.142", "Si -0.104 2.320 0.176", "Si -2.067 1.150 -0.360", "Si -2.678 -0.244 1.428", "Si -0.994 -1.823 1.852", "Si 1.031 -0.721 2.286", "Si 0.743 0.584 4.221", "Si 1.593 0.748 0.546", "H 1.070 0.723 -2.520", "O 0.597 1.040 -3.317", "O 3.078 -1.257 -2.589", "S 2.601 -1.411 -1.221", "O 1.749 -0.060 -0.963", "O 1.639 -2.496 -1.057", "O 3.651 -1.407 -0.219", "O -0.854 -2.528 -2.242", "O -0.259 -1.170 -4.318", "O 1.988 -2.256 -4.901", "H -3.395 0.154 4.493", "H -4.062 2.044 3.155", "H -1.165 2.943 5.159", "H 0.847 4.307 2.460", "H -1.486 4.569 1.914", "H 0.300 3.218 -0.942", "H -3.164 2.118 -0.638", "H -1.851 0.332 -1.583", "H -3.947 -0.951 1.089", "H -0.856 -2.759 0.706", "H -1.367 -2.620 3.054", "H 2.127 -1.704 2.513", "H 0.416 -0.317 5.361", "H 2.009 1.297 4.548", "H 2.898 1.402 0.820", "H 1.276 1.461 -3.867", "H 0.052 -0.258 -3.967", "H 0.000 -2.521 -1.747", "H -1.491 -2.082 -1.663", "H -0.567 -1.701 -3.487", "H 0.599 -1.643 -4.630", "H 2.450 -2.009 -4.066", "H 1.966 -3.226 -4.911"]}, "notes_on_the_results": {"doubts": ["The structures' own method gives a barrier 37 kJ/mol lower, so ωB97M-V's own saddle may lie elsewhere."]}, "run_times": ["search by a learned potential (OrbMol-v2) plus a model of solvation, 2 runs (43 atoms): 479 to 1,414 s each on 32 vCPUs (AMD EPYC).", "convergence of saddles, with the descents to their ends, by B3LYP-D4 in C-PCM water, in PySCF, 2 runs (43 atoms): 2,614 to 4,694 s each on 32 vCPUs (AMD EPYC, Intel Xeon).", "relaxation of the lowest candidates by B3LYP-D4 in C-PCM water, in PySCF, 3 runs (43 atoms): 436 to 2,337 s each on 32 vCPUs (AMD EPYC, Intel Xeon).", "vibrations by B3LYP-D4 in C-PCM water, in PySCF, 11 runs (26 to 43 atoms): 543 to 2,241 s each on 32 vCPUs (AMD EPYC, Intel Xeon).", "def2-TZVPD single points in PySCF, in four functionals in SMD water, and in ωB97M-V also in C-PCM and a vacuum, 4 runs (43 atoms): 1,494 to 2,044 s each on 16 vCPUs (AMD EPYC).", "search by a learned potential (OrbMol-v2) plus a model of solvation, 5 runs (17 to 27 atoms): 37 to 750 s each on 16 vCPUs (AMD EPYC, Intel Xeon).", "relaxation of the lowest candidates by B3LYP-D4 in C-PCM water, in PySCF, 2 runs (26 to 27 atoms): 52 to 231 s each on 16 vCPUs (AMD EPYC).", "relaxation of the lowest candidates by B3LYP-D4 in C-PCM water, in PySCF, 2 runs (17 atoms): 199 to 1,300 s each on 8 vCPUs (AMD EPYC).", "vibrations by B3LYP-D4 in C-PCM water, in PySCF, 2 runs (17 atoms): 233 to 281 s each on 16 vCPUs (AMD EPYC).", "def2-TZVPD single points in PySCF, in four functionals in SMD water, and in ωB97M-V also in C-PCM and a vacuum, 5 runs (7 to 26 atoms): 83 to 874 s each on 4 vCPUs (AMD EPYC).", "search by a learned potential (OrbMol-v2) plus a model of solvation, 2 runs (7 to 8 atoms): 141 to 193 s each on 4 vCPUs (AMD EPYC).", "relaxation of the lowest candidates by B3LYP-D4 in C-PCM water, in PySCF, 2 runs (7 to 8 atoms): 51 to 68 s each on 4 vCPUs (AMD EPYC).", "vibrations by B3LYP-D4 in C-PCM water, in PySCF, 2 runs (7 to 8 atoms): 86 to 151 s each on 4 vCPUs (AMD EPYC).", "def2-TZVPD single points in PySCF, in four functionals in SMD water, and in ωB97M-V also in C-PCM and a vacuum (27 atoms): 688 s on 8 vCPUs (AMD EPYC)."]}